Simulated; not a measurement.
{"formula": "La2PdCu", "space_group": "Amm2", "property": "plasma frequency and Fermi velocity", "method": {"name": "r²SCAN", "program": "The DFT code and BoltzTraP2 26.3.1", "known_error": "In our tests on 28 metals, its plasma frequencies missed the measured ones by 13% in the median and were mostly too high, most of all in the magnets Fe and FeSn, at 1.7 and 2.6 times the measured."}, "notes": ["BoltzTraP2 interpolated the bands from 910 irreducible k-points. The sums over the Fermi surface are at 300 K, without spin–orbit coupling. The plasma frequency is Drude's, unscreened. All electrons are taken to have one mean free path λ, which isn't calculated. Correlations that make electrons heavier are left out."], "values": {"plasma_frequency_eV": 3.93, "rms_fermi_velocity_1e5_m_per_s": 3.94, "resistivity_times_mean_free_path_1e-16_ohm_m2": 13.4, "lowest_plasma_frequency_eV": 3.48, "highest_plasma_frequency_eV": 4.35, "resistivity_times_mean_free_path_along_best_axis_1e-16_ohm_m2": 10.7, "resistivity_times_mean_free_path_along_worst_axis_1e-16_ohm_m2": 16.5}, "structure": {"cell": {"a": 4.638, "b": 3.982, "c": 11.05}, "sites": [["La", "2a", 0, 0, 0], ["La", "2b", 0.5, 0, 0.2704], ["Pd", "2a", 0, 0, 0.7096], ["Cu", "2b", 0.5, 0, 0.56]], "relaxed_in": "r²SCAN", "starting_structure": "a calculated one from the Open Quantum Materials Database"}, "ground_state": {"method": "r²SCAN", "program": "dft", "energy_above_hull_meV_per_atom": 16, "magnetic_order": "none"}, "notes_on_the_results": {"notes": ["The plasma frequency is 4.35 eV along a, 3.90 along b and 3.48 along c, with a root mean square of 3.93. On their own k-mesh, these sums have 0.97 states per eV and atom at the Fermi level.", "The resistivity times λ is 10.7 × 10⁻¹⁶ Ω m² along a, 14.4 along b and 16.5 along c, with a harmonic mean of 13.4."]}, "run_times": {"this_property": ["r²SCAN single point with band energies, 4 runs (4 atoms, 420 k-points): from 24 s (bands at 136 k-points) to 35 s (bands at 318 k-points) on 4 vCPUs (AMD EPYC), summing to 2.1 min.", "r²SCAN single point with band energies (4 atoms, 420 k-points, bands at 910 k-points): 34 s on 16 vCPUs (Intel Xeon).", "BoltzTraP2, band interpolation and Boltzmann transport, 3 runs (4 atoms, 4 bands): from 5 s (136 irreducible k-points) to 9 s (910 irreducible k-points) on 4 vCPUs (Intel Xeon), summing to 22 s.", "Together these used 19 vCPU-minutes."]}}